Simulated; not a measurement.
{"formula": "Cr2VS4", "space_group": "Pbam", "property": "orbital make-up of the electronic states", "method": {"name": "r²SCAN, with Löwdin's projections of the states", "program": "our DFT code", "known_error": "In our tests on 61 crystals, our DFT code and VASP agreed within 0.05 eV on a centre and 1 point on a share nine times in ten, but another choice of orbitals often changes a share by 10 to 60% of itself, and typically moves a centre by 0.1 eV, or by 0.3 for an early metal's d and 0.7 for a metal's p."}, "notes": ["Our DFT code projects the states on free atoms' orbitals, made orthogonal by Löwdin's method, and our own script averages over energy, so counts and shares are approximate.", "A shell's centre is the mean energy of the middle 80% of its filled states, over all its element's atoms, and its marks are the means around their 10% and 90% points. Its count includes its share of the bonds, so a formally empty shell has one too.", "Energies are from the Fermi level, and states are counted down to −17 eV. A shell may have gaps between its marks, so its centre is a mean and needn't be a level. Weight in a distant band can pull a mark far out, and the centre too.", "Densities of states are of both spins, and are converged to about 5%, except beside narrow peaks and in dips. Those at the Fermi level are averaged over about 0.1 eV, so beside a steep edge they take in its tail.", "The rest of the states lies in shells that aren't named, such as most elements' outer s, or in no orbital, as between the atoms. Most metals' empty p shells aren't projected on, so their neighbours' counts and shares take in part of that weight.", "The remaining notes are on the crystal's structure and ground state.", "Without a U, r²SCAN can turn an insulating sulfide or selenide with moments into a metal, as r²SCAN did GaV₄S₈ in our tests, though most such metals had no gap in HSE06 either.", "r²SCAN can give a metal moments that are too large, or that the real one lacks, and can choose the wrong order."], "caution": "The crystal's structure or ground state is in some doubt; see the notes after the results.", "values": {"filled_shells": {"Cr 3d": {"electrons_per_atom": 4.8, "centre_eV": -3.05, "lower_mark_eV": -6.3, "upper_mark_eV": -1.3}, "V 3d": {"electrons_per_atom": 3.8, "centre_eV": -1.67, "lower_mark_eV": -5.5, "upper_mark_eV": -0.2}, "S 3p": {"electrons_per_atom": 4.7, "centre_eV": -4.07, "lower_mark_eV": -6.1, "upper_mark_eV": -1.9}}, "states_at_the_fermi_level_per_eV_per_atom": 0.38, "mean_states_per_eV_per_atom_in_ranges_from_the_fermi_level": {"−1.5 to 0 eV": 0.43, "−0.3 to 0 eV": 0.53, "0 to 0.3 eV": 0.22, "0 to 1.5 eV": 0.39}, "shares_at_the_fermi_level_percent": {"V 3d": 52, "Cr 3d": 24, "S 3p": 20, "the rest": 4}, "states_at_the_fermi_level_per_eV_per_atom_of_its_element": {"Cr 3d": 0.32, "V 3d": 1.4, "S 3p": 0.13}}, "structure": {"cell": {"a": 5.756, "b": 12.076, "c": 3.402}, "sites": [["Cr", "4g", 0.0088, 0.2537, 0], ["V", "2b", 0, 0, 0.5], ["S", "4g", 0.2277, 0.9075, 0], ["S", "4h", 0.2452, 0.6661, 0.5]], "relaxed_in": "r²SCAN", "starting_structure": "a calculated one from the Alexandria database"}, "ground_state": {"method": "r²SCAN", "program": "our DFT code", "energy_above_hull_meV_per_atom": 70, "magnetic_order": "antiferromagnetic"}, "notes_on_the_results": {"notes": ["Within 1.5 eV of the Fermi level the density of states, per eV and atom and averaged over about 0.1 eV, is highest (0.99) at −0.40 eV. It stays above half of that from −0.58 to −0.18 eV. Unaveraged, it is under 0.002, as in a gap or a very light band, from about −0.82 to −0.57 eV.", "The remaining notes are on the crystal's structure and ground state.", "The crystal lies 70 meV per atom above another structure of this formula, one from the Materials Project in space group C2/m.", "In its magnetic order, a distortion shifts atoms by up to 0.05 Å, which is averaged out in the structure that is given."]}, "run_times": {"this_property": ["Our DFT code, r²SCAN single point with density of states (28 atoms, 90 k-points, 720-point k-mesh for the density of states, spin-polarised): 3.1 min on 16 vCPUs (AMD EPYC)."]}}